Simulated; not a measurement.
{"formula": "ZrSi", "space_group": "Pnma", "property": "relaxed structure and ground state", "method": {"name": "B3LYP", "program": "dft", "in_general": "The crystal is relaxed with density functional theory in a plane-wave PAW code, using B3LYP, a hybrid functional that was fitted to molecules, with a fifth of exact exchange, with spin. DFT starts from a learned potential's guess (PET-MAD or PET-OMat) where that lies near the starting structure, and from the starting structure too where the guess goes far. A few collinear magnetic orders are tried wherever a moment survives, and the relaxation keeps the starting symmetry unless such an order lowers it. All this is at 0 K, for perfectly ordered crystals, without zero-point energy, spin–orbit coupling, a Hubbard U or long-range dispersion forces. Here r²SCAN relaxes each crystal first and searches its magnetic orders. B3LYP then relaxes it again on a coarser k-mesh, and its energy is corrected to the usual mesh by the change that r²SCAN shows between the two. In HSE06, where we tested it, that leaves an error of about 2 meV per atom in an insulator, and up to 20 in a metal. Where both functionals give a crystal no moments and a gap of over 0.15 eV, and r²SCAN shows that the coarser mesh displaces its structure, that is corrected in the same way."}, "notes": ["B3LYP began from r²SCAN's result, and ran on a coarser k-mesh. Its energy is corrected to the usual mesh by the change that r²SCAN shows between the two, which in a metal leaves it uncertain by 5 to 20 meV per atom."], "structure": {"cell": {"a": 7.075, "b": 3.822, "c": 5.338}, "sites": [["Zr", "4c", 0.1767, 0.25, 0.1256], ["Si", "4c", 0.0436, 0.25, 0.6402]], "relaxed_in": "B3LYP", "starting_structure": "a calculated one from the Materials Project", "before_relaxation": {"space_group": "Pnma", "cell": {"a": 7.007, "b": 3.793, "c": 5.317}, "sites": [["Zr", "4c", 0.1752, 0.25, 0.1246], ["Si", "4c", 0.0427, 0.25, 0.6369]]}}, "values": {"volume_Å3_per_atom": 18.05, "density_g_per_cm3": 5.49, "formation_energy_eV_per_atom": -0.813, "band_gap_eV": 0.0, "magnetic_order": "none"}, "notes_on_the_results": {"notes": ["Relaxed ZrSi: space group Pnma, 8 atoms in the primitive cell, 18.05 Å³ per atom, 5.49 g/cm³", "Neighbours: Zr has 7 Si at 2.75 to 2.96 Å and 6 Zr (2 at 3.42 and 4 at 3.44 Å). Si has 2 Si at 2.50 Å and 7 Zr at 2.75 to 2.96 Å.", "Formation energy: −0.813 eV per atom, from hcp Zr (space group P6_3/mmc) and Si (space group Fd-3m).", "Magnetism: no moments. No lower state with moments came from a search in r²SCAN.", "r²SCAN had relaxed the crystal to 17.66 Å³ per atom.", "Band gap (B3LYP): none, so it is a metal."]}, "run_times": {"this_calculation": ["r²SCAN single point, 7 runs (8 atoms): from 4 s (224 k-points, light settings) to 10 s (630 k-points) on 4 vCPUs (AMD EPYC), summing to 44 s.", "r²SCAN relaxation (8 atoms, 280 k-points, 5 steps): 5 s on 16 vCPUs (AMD EPYC).", "B3LYP relaxation (8 atoms, 108 k-points, 7 steps): 5.0 min on 16 vCPUs (Intel Xeon).", "Together these used 85 vCPU-minutes."]}}